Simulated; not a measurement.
{"material": "amorphous Zr₀.₉Hf₀.₁O₂ on Si", "family": "amorphous insulators on silicon, germanium and other cubic channels", "design": {"channel": "Si", "host": "Zr", "guest": "Hf", "share": 0.1, "nitrogen": 0}, "what": "one periodic stack of amorphous Zr₀.₉Hf₀.₁O₂ and Si(001), with two interfaces", "formula": "Hf4Zr33O90Si88", "method": "A stack is periodic, with two abrupt interfaces on Si(001), and has no native oxide, interlayer, hydrogen or fixed charge. The insulator has just enough extra anions to take the electrons of the faces' cut bonds. The insulator was melted and quenched between the faces by the learned potential PET-MAD, with every mass set to 25 u, under restraints that keep the channel whole, its back bonds free of anions, the anions apart and the film unpolarised. Then r²SCAN relaxed it for up to about eight steps at one k-point, with the channel's inner planes held, and lined up the two sides by the potentials at their atoms. The insulator's edges are medians over 6 cells of the glass alone, which PET-MAD quenched and r²SCAN relaxed. They are from PBE0 with 1/ε∞ of exact exchange, in one snapshot of PET-MAD's zero-point and 300 K vibrations. The channel's edges are HSE06's at r²SCAN's lattice, with the valence edge raised as spin–orbit coupling raises r²SCAN's. The code is our DFT code, but for the channel's lattice and spin–orbit shift and the glass's ε∞, which are VASP's.", "check_against_measurements": {"summary": "This method failed its check, against internal photoemission from one group on 12 channels and photoemission from seven groups on silicon. Between channels, a change in the insulator's conduction edge over the channel's valence edge was 0.68 eV off (root mean square), where 0.5 was allowed and predicting no change gives 0.70. A change of insulator was 0.69 eV off for electrons, against 0.64, and 0.87 for holes, against 0.92. Without silica, both were about twice as far off as predicting no change. Against internal photoemission, the conduction edges of insulators other than silica lay 0.5 eV too low on silicon, on average, and 0.5 eV too high on germanium. Barriers for holes were 0.7 eV too high on average, and Al₂O₃'s and HfO₂'s on silicon 0.9 to 2.3 eV too high. Nine of the alloy channels weren't compared, SiGe among them. The channel's gap, which the barrier for electrons subtracts, is unchecked, as are the density, the permittivity and the bonds.", "properties": {}}, "caveats": ["The potential feels no long-range field, and it sets where the ions near the interface end up, and so the interface's dipole. Melting eight pairs again in r²SCAN moved their mean barriers by up to 0.7 eV, and the standard errors leave that out.", "A stack has a gap if r²SCAN gives it over 0.3 eV at its one k-point. The others are averaged in, and the mean is unsound if they are the majority.", "By our own rule, a cell is partly crystallised if its cations' strongest Bragg peak is over half a perfect crystal's. Glassy ones have 0.15 to 0.4 of it, and some lie between.", "The hybrid's gaps of these glasses can miss those of real films by about 2 eV either way. Silica's is 9.9 eV against a measured 8.9 (Afanas'ev and Stesmans, 2000)."], "why_null": "On silicon, melts by this potential put the conduction edges of Al₂O₃, AlN and ZrO₂ 0.9 to 1.7 eV below those from internal photoemission, so such melts' barriers are left null where the cations are mostly Al or mostly Zr.", "against_photoemission": "This very pair wasn't compared. In the check's ZrO₂ on Si, the insulator's conduction edge over the channel's valence edge is 0.57 eV below the median of 3 series of measurements (whose values span 1.0 eV), and the barrier for holes is 0.30 eV above the median of 3 series of measurements (whose values span 0.6 eV). This design may miss by another amount.", "this_stack": {"electron_barrier_ev": null, "hole_barrier_ev": null, "r2scan_gap_at_one_k_point_ev": 1.141}, "mean_of_all_stacks": {"electron_barrier_ev": null, "hole_barrier_ev": null, "percent_with_a_gap": 100.0}, "partly_crystallised": false, "strongest_bragg_peak_of_the_cations": 0.34, "mean_atom_of_the_channel_faces": {"bonds_to_insulator_anions": 2.0, "bonds_to_insulator_cations": 0.0, "bonds_along_the_face": 0.0, "share_with_under_four_bonds": 0.0}, "largest_force_left_ev_angstrom": 0.132, "quench_ps": 13.8, "structure_from_learned_potential": {"lattice_angstrom": [[10.88, 0.0, 0.0], [0.0, 10.88, 0.0], [0.0, 0.0, 30.186]], "sites_fractional": [["Si", 0.9746, 0.9979, 0.4493], ["Si", 0.2668, 0.2965, 0.462], ["Si", 0.9738, 0.482, 0.4522], ["Si", 0.2681, 0.7619, 0.449], ["Si", 0.4841, 0.973, 0.4487], ["Si", 0.7741, 0.267, 0.4532], ["Si", 0.4713, 0.508, 0.4539], ["Si", 0.7787, 0.777, 0.4495], ["Si", 0.1246, 0.3787, 0.4088], ["Si", 0.3715, 0.1361, 0.4148], ["Si", 0.1259, 0.8837, 0.4091], ["Si", 0.368, 0.625, 0.401], ["Si", 0.6206, 0.3825, 0.4133], ["Si", 0.8711, 0.1323, 0.4021], ["Si", 0.6266, 0.8727, 0.403], ["Si", 0.8754, 0.626, 0.406], ["Si", 0.0049, 0.2529, 0.3606], ["Si", 0.2527, 0.0079, 0.3639], ["Si", 0.0044, 0.7528, 0.3621], ["Si", 0.2441, 0.497, 0.3596], ["Si", 0.5011, 0.2523, 0.3652], ["Si", 0.7494, 0.0018, 0.3591], ["Si", 0.5007, 0.7479, 0.359], ["Si", 0.7455, 0.5, 0.3628], ["Si", 0.125, 0.125, 0.3154], ["Si", 0.375, 0.375, 0.3154], ["Si", 0.125, 0.625, 0.3154], ["Si", 0.375, 0.875, 0.3154], ["Si", 0.625, 0.125, 0.3154], ["Si", 0.875, 0.375, 0.3154], ["Si", 0.625, 0.625, 0.3154], ["Si", 0.875, 0.875, 0.3154], ["Si", 0.0, 0.0, 0.2703], ["Si", 0.25, 0.25, 0.2703], ["Si", 0.0, 0.5, 0.2703], ["Si", 0.25, 0.75, 0.2703], ["Si", 0.5, 0.0, 0.2703], ["Si", 0.75, 0.25, 0.2703], ["Si", 0.5, 0.5, 0.2703], ["Si", 0.75, 0.75, 0.2703], ["Si", 0.125, 0.375, 0.2253], ["Si", 0.375, 0.125, 0.2253], ["Si", 0.125, 0.875, 0.2253], ["Si", 0.375, 0.625, 0.2253], ["Si", 0.625, 0.375, 0.2253], ["Si", 0.875, 0.125, 0.2253], ["Si", 0.625, 0.875, 0.2253], ["Si", 0.875, 0.625, 0.2253], ["Si", 0.0, 0.25, 0.1802], ["Si", 0.25, 0.0, 0.1802], ["Si", 0.0, 0.75, 0.1802], ["Si", 0.25, 0.5, 0.1802], ["Si", 0.5, 0.25, 0.1802], ["Si", 0.75, 0.0, 0.1802], ["Si", 0.5, 0.75, 0.1802], ["Si", 0.75, 0.5, 0.1802], ["Si", 0.125, 0.125, 0.1352], ["Si", 0.375, 0.375, 0.1352], ["Si", 0.125, 0.625, 0.1352], ["Si", 0.375, 0.875, 0.1352], ["Si", 0.625, 0.125, 0.1352], ["Si", 0.875, 0.375, 0.1352], ["Si", 0.625, 0.625, 0.1352], ["Si", 0.875, 0.875, 0.1352], ["Si", 0.9996, 0.9986, 0.0866], ["Si", 0.2505, 0.2538, 0.0907], ["Si", 0.9949, 0.503, 0.0894], ["Si", 0.2483, 0.7533, 0.0896], ["Si", 0.4983, 0.0021, 0.09], ["Si", 0.7551, 0.249, 0.0895], ["Si", 0.493, 0.5031, 0.0906], ["Si", 0.7489, 0.7575, 0.0886], ["Si", 0.1221, 0.3755, 0.0461], ["Si", 0.3795, 0.1342, 0.046], ["Si", 0.1303, 0.873, 0.0407], ["Si", 0.3721, 0.6316, 0.0439], ["Si", 0.6243, 0.3786, 0.0496], ["Si", 0.8798, 0.1314, 0.0396], ["Si", 0.6226, 0.8851, 0.0426], ["Si", 0.877, 0.6351, 0.0433], ["Si", 0.0362, 0.2333, 0.9942], ["Si", 0.2445, 0.0252, 0.0011], ["Si", 0.0226, 0.7298, 0.9934], ["Si", 0.2268, 0.5183, 0.0029], ["Si", 0.5247, 0.2424, 0.0014], ["Si", 0.7323, 0.0267, 0.9964], ["Si", 0.5169, 0.7371, 0.999], ["Si", 0.7221, 0.5259, 0.0065], ["Zr", 0.4445, 0.7992, 0.7351], ["O", 0.889, 0.9236, 0.5571], ["O", 0.0174, 0.7387, 0.567], ["Zr", 0.5678, 0.682, 0.8278], ["O", 0.5459, 0.0157, 0.7704], ["O", 0.5562, 0.864, 0.8547], ["O", 0.6092, 0.2069, 0.8384], ["O", 0.388, 0.8536, 0.4612], ["O", 0.2185, 0.556, 0.887], ["Zr", 0.5351, 0.7881, 0.5152], ["O", 0.3913, 0.7292, 0.7927], ["O", 0.2866, 0.4811, 0.7944], ["Zr", 0.6668, 0.3473, 0.8007], ["Zr", 0.7063, 0.9252, 0.7359], ["Zr", 0.9501, 0.4694, 0.7971], ["Zr", 0.8988, 0.692, 0.6875], ["O", 0.0631, 0.3625, 0.8588], ["O", 0.8211, 0.8135, 0.6326], ["O", 0.8638, 0.27, 0.8181], ["Hf", 0.164, 0.9901, 0.8311], ["Zr", 0.9243, 0.1505, 0.7704], ["O", 0.0391, 0.0205, 0.8864], ["Zr", 0.124, 0.2671, 0.5706], ["O", 0.0618, 0.1555, 0.8201], ["O", 0.7849, 0.0325, 0.7849], ["O", 0.2893, 0.1192, 0.807], ["O", 0.5096, 0.6111, 0.4905], ["O", 0.677, 0.6595, 0.8799], ["O", 0.0867, 0.4518, 0.5779], ["O", 0.6177, 0.6274, 0.9925], ["O", 0.5374, 0.4005, 0.6796], ["O", 0.7695, 0.0821, 0.6046], ["O", 0.0579, 0.78, 0.6562], ["Zr", 0.2121, 0.2968, 0.8143], ["O", 0.5272, 0.2809, 0.7546], ["O", 0.0233, 0.5435, 0.4971], ["O", 0.3079, 0.7676, 0.6822], ["O", 0.8018, 0.0598, 0.8731], ["O", 0.8778, 0.8854, 0.4605], ["Zr", 0.665, 0.9371, 0.6274], ["O", 0.2819, 0.22, 0.6008], ["O", 0.7628, 0.4614, 0.9617], ["O", 0.4873, 0.3044, 0.9534], ["O", 0.3296, 0.9867, 0.9603], ["O", 0.323, 0.3247, 0.8676], ["O", 0.1518, 0.8071, 0.82], ["O", 0.2282, 0.1265, 0.6935], ["Zr", 0.5791, 0.5742, 0.6659], ["O", 0.2219, 0.6969, 0.4943], ["Zr", 0.3416, 0.0901, 0.6389], ["Zr", 0.3947, 0.1182, 0.7471], ["Zr", 0.4343, 0.9211, 0.9096], ["O", 0.75, 0.1872, 0.4981], ["O", 0.0048, 0.5431, 0.6634], ["O", 0.6206, 0.7807, 0.7704], ["O", 0.5024, 0.6688, 0.6195], ["O", 0.5798, 0.412, 0.8859], ["Zr", 0.3693, 0.794, 0.6129], ["O", 0.3866, 0.8037, 0.5494], ["O", 0.8759, 0.3738, 0.466], ["O", 0.9083, 0.602, 0.7535], ["O", 0.4667, 0.6132, 0.7162], ["Zr", 0.6221, 0.2364, 0.908], ["O", 0.7877, 0.9607, 0.9534], ["O", 0.2704, 0.4462, 0.958], ["Zr", 0.1424, 0.2991, 0.7032], ["O", 0.198, 0.2687, 0.509], ["O", 0.0559, 0.2948, 0.6418], ["Zr", 0.1806, 0.626, 0.6708], ["O", 0.4708, 0.7771, 0.9506], ["Hf", 0.9131, 0.1594, 0.6455], ["Zr", 0.9411, 0.201, 0.8765], ["O", 0.8925, 0.8201, 0.8418], ["O", 0.2963, 0.9315, 0.8705], ["O", 0.4244, 0.6101, 0.8648], ["O", 0.5915, 0.8547, 0.6872], ["O", 0.1117, 0.6051, 0.9805], ["O", 0.5515, 0.4986, 0.7903], ["O", 0.9138, 0.2793, 0.5733], ["Zr", 0.3937, 0.4543, 0.9024], ["O", 0.6461, 0.8291, 0.5716], ["O", 0.6361, 0.1452, 0.9808], ["O", 0.7323, 0.0709, 0.6884], ["O", 0.0201, 0.2909, 0.9436], ["O", 0.2962, 0.2867, 0.7495], ["O", 0.8649, 0.8302, 0.7327], ["Zr", 0.7594, 0.5077, 0.8964], ["O", 0.7532, 0.5906, 0.6762], ["O", 0.0668, 0.3486, 0.7647], ["O", 0.3715, 0.4036, 0.4728], ["O", 0.5572, 0.9677, 0.4958], ["Zr", 0.6484, 0.2507, 0.6949], ["O", 0.9766, 0.1941, 0.7099], ["Zr", 0.8177, 0.7446, 0.5633], ["O", 0.7812, 0.4849, 0.8264], ["Zr", 0.4171, 0.4432, 0.7453], ["O", 0.5485, 0.0647, 0.8986], ["O", 0.8253, 0.5689, 0.585], ["O", 0.9377, 0.5513, 0.903], ["Zr", 0.9888, 0.7641, 0.787], ["O", 0.0616, 0.5993, 0.8175], ["O", 0.9953, 0.0755, 0.4946], ["Zr", 0.9012, 0.9031, 0.9006], ["Zr", 0.8656, 0.1099, 0.5423], ["O", 0.4745, 0.9639, 0.619], ["O", 0.7622, 0.289, 0.7461], ["O", 0.9805, 0.7923, 0.9475], ["Zr", 0.1419, 0.911, 0.7044], ["O", 0.1345, 0.1214, 0.9872], ["O", 0.0596, 0.9681, 0.7651], ["O", 0.2338, 0.6531, 0.6065], ["O", 0.9983, 0.9972, 0.6651], ["Hf", 0.9152, 0.4358, 0.615], ["Zr", 0.0286, 0.908, 0.6056], ["Zr", 0.6414, 0.0207, 0.8353], ["O", 0.0324, 0.0963, 0.5882], ["Hf", 0.084, 0.4632, 0.9152], ["O", 0.7956, 0.3151, 0.6528], ["Zr", 0.2528, 0.6425, 0.8284], ["Zr", 0.1315, 0.6154, 0.5442], ["O", 0.1092, 0.7339, 0.731], ["O", 0.2241, 0.941, 0.6258], ["O", 0.7944, 0.2969, 0.9011], ["O", 0.3205, 0.9442, 0.7356], ["O", 0.735, 0.7336, 0.4998], ["O", 0.4782, 0.1445, 0.6841], ["O", 0.2452, 0.464, 0.6954]]}, "structure_after_r2scan": {"lattice_angstrom": [[10.88, 0.0, 0.0], [0.0, 10.88, 0.0], [0.0, 0.0, 30.186]], "sites_fractional": [["Si", 0.9747, 0.9942, 0.4477], ["Si", 0.2677, 0.2915, 0.4598], ["Si", 0.9728, 0.4796, 0.4507], ["Si", 0.2674, 0.7565, 0.4487], ["Si", 0.4832, 0.9671, 0.4491], ["Si", 0.775, 0.2629, 0.4521], ["Si", 0.4716, 0.5024, 0.4521], ["Si", 0.777, 0.7744, 0.4478], ["Si", 0.1247, 0.3768, 0.4084], ["Si", 0.3717, 0.132, 0.4151], ["Si", 0.1266, 0.8803, 0.4092], ["Si", 0.3675, 0.6218, 0.4005], ["Si", 0.6211, 0.3785, 0.4132], ["Si", 0.8717, 0.13, 0.4014], ["Si", 0.6241, 0.8716, 0.4025], ["Si", 0.8746, 0.6241, 0.4051], ["Si", 0.0045, 0.2521, 0.3601], ["Si", 0.2524, 0.0054, 0.3637], ["Si", 0.0039, 0.7517, 0.3617], ["Si", 0.2434, 0.4953, 0.3589], ["Si", 0.5006, 0.2502, 0.3649], ["Si", 0.7487, 0.0002, 0.3588], ["Si", 0.499, 0.7463, 0.3586], ["Si", 0.7447, 0.4976, 0.3623], ["Si", 0.125, 0.125, 0.3154], ["Si", 0.375, 0.375, 0.3154], ["Si", 0.125, 0.625, 0.3154], ["Si", 0.375, 0.875, 0.3154], ["Si", 0.625, 0.125, 0.3154], ["Si", 0.875, 0.375, 0.3154], ["Si", 0.625, 0.625, 0.3154], ["Si", 0.875, 0.875, 0.3154], ["Si", 0.0, 0.0, 0.2703], ["Si", 0.25, 0.25, 0.2703], ["Si", 0.0, 0.5, 0.2703], ["Si", 0.25, 0.75, 0.2703], ["Si", 0.5, 0.0, 0.2703], ["Si", 0.75, 0.25, 0.2703], ["Si", 0.5, 0.5, 0.2703], ["Si", 0.75, 0.75, 0.2703], ["Si", 0.125, 0.375, 0.2253], ["Si", 0.375, 0.125, 0.2253], ["Si", 0.125, 0.875, 0.2253], ["Si", 0.375, 0.625, 0.2253], ["Si", 0.625, 0.375, 0.2253], ["Si", 0.875, 0.125, 0.2253], ["Si", 0.625, 0.875, 0.2253], ["Si", 0.875, 0.625, 0.2253], ["Si", 0.0, 0.25, 0.1802], ["Si", 0.25, 0.0, 0.1802], ["Si", 0.0, 0.75, 0.1802], ["Si", 0.25, 0.5, 0.1802], ["Si", 0.5, 0.25, 0.1802], ["Si", 0.75, 0.0, 0.1802], ["Si", 0.5, 0.75, 0.1802], ["Si", 0.75, 0.5, 0.1802], ["Si", 0.125, 0.125, 0.1352], ["Si", 0.375, 0.375, 0.1352], ["Si", 0.125, 0.625, 0.1352], ["Si", 0.375, 0.875, 0.1352], ["Si", 0.625, 0.125, 0.1352], ["Si", 0.875, 0.375, 0.1352], ["Si", 0.625, 0.625, 0.1352], ["Si", 0.875, 0.875, 0.1352], ["Si", 0.0011, 0.9964, 0.0866], ["Si", 0.2518, 0.2515, 0.0906], ["Si", 0.9963, 0.5006, 0.0895], ["Si", 0.2498, 0.751, 0.0896], ["Si", 0.5003, 1.0, 0.09], ["Si", 0.7555, 0.2472, 0.0896], ["Si", 0.4946, 0.5007, 0.0909], ["Si", 0.751, 0.7546, 0.0884], ["Si", 0.1217, 0.3715, 0.0458], ["Si", 0.3797, 0.1301, 0.0458], ["Si", 0.1312, 0.8692, 0.0404], ["Si", 0.3734, 0.6272, 0.044], ["Si", 0.6233, 0.3743, 0.0493], ["Si", 0.8805, 0.1283, 0.0398], ["Si", 0.6234, 0.8806, 0.0423], ["Si", 0.8776, 0.6294, 0.0427], ["Si", 0.0371, 0.2258, 0.9947], ["Si", 0.2462, 0.02, 0.0009], ["Si", 0.0248, 0.7229, 0.9941], ["Si", 0.2289, 0.5122, 0.0032], ["Si", 0.5255, 0.2365, 0.0013], ["Si", 0.7343, 0.0217, 0.9969], ["Si", 0.5191, 0.7299, 0.9993], ["Si", 0.7225, 0.5192, 0.0064], ["Zr", 0.4452, 0.7895, 0.7371], ["O", 0.8917, 0.9096, 0.5549], ["O", 0.021, 0.7268, 0.5667], ["Zr", 0.569, 0.6692, 0.8292], ["O", 0.5421, 0.9923, 0.768], ["O", 0.5579, 0.8506, 0.8554], ["O", 0.6104, 0.1909, 0.8379], ["O", 0.3881, 0.8469, 0.4611], ["O", 0.2197, 0.5401, 0.8866], ["Zr", 0.5371, 0.7782, 0.5147], ["O", 0.3913, 0.7206, 0.7938], ["O", 0.2877, 0.4702, 0.7941], ["Zr", 0.6676, 0.3325, 0.801], ["Zr", 0.7079, 0.9068, 0.7359], ["Zr", 0.9517, 0.455, 0.7973], ["Zr", 0.9053, 0.676, 0.687], ["O", 0.0645, 0.3492, 0.8594], ["O", 0.8304, 0.8012, 0.6308], ["O", 0.8662, 0.2557, 0.8177], ["Hf", 0.1644, 0.975, 0.8316], ["Zr", 0.9264, 0.1354, 0.7702], ["O", 0.0394, 0.0085, 0.8867], ["Zr", 0.1256, 0.2534, 0.5685], ["O", 0.0638, 0.1417, 0.8201], ["O", 0.7844, 0.0192, 0.7835], ["O", 0.2895, 0.104, 0.8064], ["O", 0.5121, 0.6031, 0.4896], ["O", 0.6819, 0.6462, 0.8798], ["O", 0.0884, 0.4369, 0.5764], ["O", 0.621, 0.6222, 0.991], ["O", 0.5493, 0.3997, 0.6835], ["O", 0.7743, 0.0652, 0.6043], ["O", 0.0617, 0.7648, 0.6554], ["Zr", 0.2136, 0.283, 0.8146], ["O", 0.5281, 0.2649, 0.7552], ["O", 0.0206, 0.5407, 0.4963], ["O", 0.3099, 0.7539, 0.6826], ["O", 0.8022, 0.0462, 0.8718], ["O", 0.8748, 0.8841, 0.4587], ["Zr", 0.6703, 0.9206, 0.6278], ["O", 0.2829, 0.2025, 0.5984], ["O", 0.7589, 0.4499, 0.9614], ["O", 0.4876, 0.2959, 0.9526], ["O", 0.3291, 0.9822, 0.959], ["O", 0.3252, 0.3123, 0.8671], ["O", 0.1536, 0.7939, 0.8181], ["O", 0.23, 0.1162, 0.6924], ["Zr", 0.5852, 0.5777, 0.6696], ["O", 0.2223, 0.6902, 0.4941], ["Zr", 0.3419, 0.0766, 0.638], ["Zr", 0.3945, 0.1057, 0.7464], ["Zr", 0.4332, 0.9102, 0.9105], ["O", 0.7537, 0.1812, 0.4971], ["O", 0.0113, 0.5267, 0.6629], ["O", 0.6238, 0.7651, 0.7717], ["O", 0.5002, 0.6473, 0.62], ["O", 0.5818, 0.3967, 0.8841], ["Zr", 0.3725, 0.7786, 0.6132], ["O", 0.3892, 0.7911, 0.5501], ["O", 0.8759, 0.3704, 0.4645], ["O", 0.9086, 0.5853, 0.7529], ["O", 0.4643, 0.604, 0.7192], ["Zr", 0.6226, 0.2219, 0.9083], ["O", 0.7901, 0.958, 0.9532], ["O", 0.2716, 0.4373, 0.9583], ["Zr", 0.1442, 0.287, 0.7028], ["O", 0.1994, 0.2617, 0.5071], ["O", 0.059, 0.2804, 0.641], ["Zr", 0.1859, 0.6111, 0.6703], ["O", 0.4706, 0.7679, 0.9508], ["Hf", 0.9182, 0.1463, 0.6445], ["Zr", 0.9433, 0.1888, 0.8767], ["O", 0.8968, 0.8107, 0.8413], ["O", 0.2959, 0.9139, 0.8701], ["O", 0.4261, 0.5961, 0.8651], ["O", 0.6023, 0.8181, 0.6863], ["O", 0.1155, 0.6002, 0.9799], ["O", 0.5538, 0.4845, 0.7906], ["O", 0.9156, 0.2652, 0.5734], ["Zr", 0.3961, 0.4403, 0.9031], ["O", 0.6487, 0.8116, 0.5721], ["O", 0.6364, 0.1394, 0.98], ["O", 0.7227, 0.0499, 0.6878], ["O", 0.0186, 0.2796, 0.9432], ["O", 0.297, 0.2739, 0.7499], ["O", 0.8666, 0.8134, 0.7324], ["Zr", 0.7616, 0.4931, 0.8968], ["O", 0.7649, 0.572, 0.6707], ["O", 0.0686, 0.335, 0.7647], ["O", 0.3716, 0.3988, 0.4712], ["O", 0.5572, 0.9586, 0.4962], ["Zr", 0.6493, 0.2396, 0.6944], ["O", 0.9769, 0.1813, 0.7096], ["Zr", 0.8217, 0.7305, 0.5612], ["O", 0.7836, 0.4697, 0.8263], ["Zr", 0.4204, 0.43, 0.7454], ["O", 0.5481, 0.0519, 0.8976], ["O", 0.8356, 0.5543, 0.5817], ["O", 0.9394, 0.5377, 0.9036], ["Zr", 0.989, 0.7492, 0.7869], ["O", 0.0625, 0.5866, 0.8172], ["O", 0.9968, 0.0684, 0.494], ["Zr", 0.9015, 0.8916, 0.9013], ["Zr", 0.8657, 0.098, 0.541], ["O", 0.4783, 0.9479, 0.6216], ["O", 0.7625, 0.2753, 0.7458], ["O", 0.9811, 0.7825, 0.9475], ["Zr", 0.1419, 0.8953, 0.7036], ["O", 0.1365, 0.1159, 0.9862], ["O", 0.0591, 0.9554, 0.7642], ["O", 0.2357, 0.6388, 0.6062], ["O", 0.9996, 0.983, 0.6646], ["Hf", 0.9161, 0.4228, 0.6148], ["Zr", 0.0281, 0.8934, 0.6047], ["Zr", 0.6428, 0.0061, 0.8353], ["O", 0.0339, 0.0816, 0.587], ["Hf", 0.0859, 0.4511, 0.9166], ["O", 0.7971, 0.2978, 0.6521], ["Zr", 0.2538, 0.6296, 0.8289], ["Zr", 0.1334, 0.6028, 0.5432], ["O", 0.1074, 0.7186, 0.73], ["O", 0.2261, 0.9259, 0.6254], ["O", 0.7947, 0.2825, 0.9003], ["O", 0.3192, 0.9327, 0.7339], ["O", 0.7371, 0.7268, 0.4981], ["O", 0.4761, 0.139, 0.6832], ["O", 0.2498, 0.448, 0.6944]]}, "definitions": "The barrier for holes is the channel's valence edge less the insulator's, and that for electrons is the insulator's conduction edge less the channel's. By our own rule, the glass's valence edge passes over one filled level for every 20 anions, which in oxides usually puts it 0.2 to 0.7 eV under the highest, and with nitrogen can put it further. Its conduction edge passes over up to as many empty levels that are spread over fewer than ten atoms.", "run_times": ["r²SCAN and HSE06 on the channel's crystal in our DFT code (8 atoms): 26 s on 16 vCPUs (Intel Xeon).", "melt, quench and vibrations of the glass with PET-MAD, 6 runs (99 atoms): 2,124 to 2,845 s each on 4 vCPUs (AMD EPYC).", "r²SCAN relaxation of the glass in our DFT code, 6 runs (99 atoms): 138 to 307 s each on 16 vCPUs (AMD EPYC).", "levels of the glass in our DFT code, once with HSE06 and twice with dielectric-dependent PBE0, 6 runs (99 atoms): 221 to 571 s each on 16 vCPUs (AMD EPYC, Intel Xeon).", "melt and quench of the insulator on the channel with PET-MAD, 10 runs (215 atoms): 540 to 1,748 s each on 16 vCPUs (AMD EPYC, Intel Xeon).", "r²SCAN relaxation of the stack in our DFT code, 10 runs (215 atoms): 128 to 600 s each on 16 vCPUs (AMD EPYC, Intel Xeon)."]}